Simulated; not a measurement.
{"material": "amorphous SiO₂", "defect": "Lu in place of Si", "method": "These results are calculated by density functional theory, in the hybrid HSE06 unless a key names another functional. The film is modelled by 6 periodic cells, with no surface, which were chosen from 12 for a low energy, a wide gap and few dangling bonds. First the learned potential PET-MAD-S 1.6 quenched them from the melt at about 80 K/ps, with springs to keep hot anions from pairing. r²SCAN then aged each by keeping whichever of over 100 local disturbances lowered it, and r²SCAN+rVV10 relaxed it to zero stress. Plain r²SCAN then relaxed its atoms once more. Each site is a random Si atom of a cell. The film only relaxes about the defect, and isn't melted or annealed with it, so an impurity that was there during growth may be bonded otherwise. Our plane-wave PAW DFT code relaxed each charge at fixed volume and spin, first in r²SCAN (500 eV) from distorted starts and from the neighbouring charges' structures, and then in HSE06 (450 eV) from the best of those, at the k-point (¼, ¼, ¼), with Γ too for the band edges. Spin–orbit coupling and zero-point motion are left out. Charged cells have Kumagai and Oba's correction, and vertical levels that of Gake et al., both in our own code, with the film's dielectric constants from perturbation theory in r²SCAN, at Γ in one to three of its cells.", "known_error": "In our tests, mostly on vacancies, H and main-group guests in oxides and nitrides, a site's thermodynamic level in HSE06 moved by 0.05 eV in VASP at the same structures (root mean square), by 0.2 in a cell four times as large, and by 0.2 with 60% more starts, which moved a mean of six sites by 0.1. Most hardly moved, and a few by 1 eV or more. Those starts moved HSE06's vertical levels by 0.4 eV, and formation energies in both HSE06 and r²SCAN by 0.2, apart from two sites in Si₃N₄. Where we compared them, HSE06's gaps of such cells lay from about 1.5 eV under measured ones (SiO₂ and AlN) to about 1 over (Nb₂O₅), so whether a level near an edge is in a real film's gap isn't settled.", "check_against_measurements": "In HSE06, eleven vertical levels in amorphous oxides were 0.9 eV from measured absorption, photoemission and detrapping energies (root mean square), which misses our bar of 0.6, though an absorption also has the attraction that these leave out. The error in a change was 1.2 eV, against 2.1 for predicting none. HSE06's thermodynamic levels in two silicate glasses failed against redox potentials in melts: under 80% of pairs were in order, and changes were worse than predicting none. A melt compensates each charge and these cells don't, and the errors follow the defect's charge, by about 1 eV for each unit.", "warnings": ["Some of these results are doubtful; see the notes after them."], "definitions": "A level is the Fermi level at which two relaxed charges are equal in energy, whatever barrier lies between them. A vertical level keeps the atoms of its first charge, and has no attraction between electron and hole. Each method's edges are its own highest filled and lowest empty levels of the same cell with nothing added. They can be tail states, and they and the film's own traps can lie on the miscoordinated atoms that a fast quench leaves. U is the level at which a charge gains an electron less that at which it loses one. It is given only at sites where every carrier is on or beside the defect, and the spin on the Lu changes in both steps with no bond between anions made or broken, so its mean needn't be the difference of the mean levels. A carrier counts as spread if under about half of it lies in a sphere of 15 atoms' volume. So small a cell can't hold a shallow, hydrogen-like state. A state with no unpaired electron is spin-restricted. Each method has its own state of each charge, which is the lowest that it found, except that one with a spread carrier has to be 0.7 eV lower to count, and one with a carrier trapped elsewhere 0.5 eV. Charges that weren't tried can be lower, as the film itself can trap further carriers. A bond is any contact within 0.45 Å of the covalent radii's sum that no third atom bridges at over 80°. Formation energies have the Fermi level at the method's own valence edge, and exchange atoms with hcp Lu and Si. They leave out what the glass itself gained, where undoing the defect shows a gain. If the Lu held all the change, its formal valence would be the charge plus 4. An atom's spin or share is that in its Voronoi cell.", "charges_tried": ["0", "−1"], "site": "5 of 6", "place_angstrom": [2.52, 4.12, 8.73], "bonds_of_the_Si_that_was_there_in_r2scan": "O at 1.60, O at 1.62, O at 1.63, O at 1.64 Å", "the_host_cells_atoms_by_number_of_bonds_in_r2scan": {"O": {"2": 72}, "Si": {"4": 36}}, "structure_before_relaxing_made_from_the_r2scan_host": {"lattice_angstrom": [[11.877, -0.06, -0.297], [-0.068, 11.385, -0.465], [-0.317, -0.476, 11.243]], "positions_angstrom": {"O1": [5.76, 6.25, 10.24], "O2": [6.48, -0.36, 7.38], "O3": [9.84, 4.15, 0.96], "O4": [4.8, 6.81, 7.69], "O5": [5.25, 3.54, -0.12], "O6": [11.4, 9.49, 7.95], "O7": [1.22, 1.02, 10.57], "O8": [0.94, 4.47, 8.99], "O9": [3.06, 2.71, 9.34], "O10": [4.76, 6.53, 3.7], "O11": [6.75, 5.13, 1.15], "O12": [8.39, 1.08, 6.36], "O13": [3.46, 5.29, 9.33], "O14": [11.2, 0.19, 5.59], "O15": [4.84, 10.05, 8.8], "O16": [8.43, 9.53, -0.23], "O17": [0.31, 7.93, 6.27], "O18": [10.52, 5.15, 7.31], "O19": [1.69, 4.62, 3.09], "O20": [1.73, 10.85, 5.32], "O21": [11.64, 9.66, 3.37], "O22": [7.74, 4.56, 10.16], "O23": [7.79, 10.16, 4.8], "O24": [3.38, 1.71, 6.04], "O25": [1.14, 8.69, 1.66], "O26": [3.09, -0.08, 7.99], "O27": [7.16, 10.96, 9.42], "O28": [11.54, 10.78, 1.01], "O29": [11.13, 3.67, 3.34], "O30": [5.88, 9.14, 3.41], "O31": [1.48, 3.14, 5.09], "O32": [8.21, 7.13, 0.59], "O33": [2.55, 6.49, 1.58], "O34": [5.38, 1.32, 9.15], "O35": [4.0, 4.14, 4.92], "O36": [0.9, 0.68, 3.74], "O37": [10.39, 8.42, 1.27], "O38": [9.08, 2.22, 2.79], "O39": [0.43, 2.06, 1.6], "O40": [10.5, 5.2, 9.89], "O41": [5.85, 4.47, 8.34], "O42": [8.43, 3.48, 5.41], "O43": [0.14, 6.98, 8.76], "O44": [8.76, 6.06, 5.4], "O45": [2.18, 11.55, 1.0], "O46": [9.72, 10.61, 9.69], "O47": [0.37, 5.49, 5.24], "O48": [2.37, 10.06, 9.78], "O49": [11.27, 2.87, 10.47], "O50": [2.61, 6.65, 6.09], "O51": [4.87, 4.12, 2.52], "O52": [2.78, 4.05, 7.15], "O53": [8.74, 4.79, 3.16], "O54": [9.83, 7.63, 7.18], "O55": [2.08, 3.88, 0.6], "O56": [8.58, 0.67, 0.89], "O57": [3.46, 8.61, 2.96], "O58": [8.94, 10.24, 7.17], "O59": [8.21, 9.15, 2.38], "O60": [2.93, 8.65, 7.65], "O61": [7.23, 0.16, 3.11], "O62": [4.5, 8.36, 5.51], "O63": [6.49, 4.88, 4.53], "O64": [12.04, 5.45, 0.88], "O65": [10.86, 0.6, 8.24], "O66": [10.53, 2.55, 6.63], "O67": [8.22, 3.13, 7.99], "O68": [8.02, 5.79, 7.86], "O69": [1.38, 7.4, 3.87], "O70": [1.12, 1.52, 7.31], "O71": [4.06, 1.26, -0.15], "O72": [6.72, 2.42, 1.75], "Si73": [2.38, 0.64, 6.76], "Si74": [1.17, 6.89, 5.38], "Si75": [8.08, 4.83, 4.62], "Si76": [5.0, 4.93, 3.92], "Si77": [8.91, 2.57, 6.63], "Si78": [0.38, 11.02, 4.43], "Si79": [1.68, 5.13, 1.58], "Si80": [2.34, -0.01, 11.17], "Si81": [4.96, 5.73, 8.9], "Si82": [11.41, 1.22, 6.86], "Si83": [0.97, 2.71, 0.21], "Si84": [2.16, 7.78, 2.51], "Si85": [0.64, 4.23, 4.26], "Si86": [3.27, 9.99, 8.44], "Si87": [7.87, 1.35, 2.16], "Si88": [11.62, 9.34, 1.76], "Si89": [11.41, 7.98, 7.39], "Si90": [5.91, 3.77, 1.33], "Si91": [10.19, 10.55, 8.15], "Si92": [8.62, 11.03, -0.79], "Si93": [7.47, 4.44, 8.57], "Si94": [5.99, -0.18, 8.91], "Si95": [4.7, 8.15, 3.91], "Si96": [9.28, 6.15, 6.92], "Si97": [3.75, 7.59, 6.74], "Si98": [-0.37, 5.43, 8.9], "Si99": [9.73, 3.69, 2.53], "Si100": [0.83, 0.6, 2.14], "Si101": [4.27, 1.99, 10.14], "Si102": [7.25, 6.03, -0.09], "Si103": [7.87, 10.96, 6.2], "Si104": [8.8, 8.56, 1.0], "Si105": [10.65, 4.21, 11.17], "Si106": [7.23, 10.04, 3.3], "Si107": [2.95, 3.27, 5.77], "Lu108": [2.52, 4.12, 8.73]}}, "gap_in_hse06_ev": 7.45, "gap_in_r2scan_ev": 6.3, "levels": [{"charges": "0/−1", "above_valence_edge_in_hse06_ev": 2.09, "below_conduction_edge_in_hse06_ev": 5.35, "above_valence_edge_in_r2scan_ev": 1.38, "notes_on_hse06": ["Here the spin changes on the atoms beside the Lu, and hardly on the Lu itself."]}], "vertical_levels": [{"from_charge": "0", "to_charge": "−1", "above_valence_edge_in_hse06_ev": 3.79, "below_conduction_edge_in_hse06_ev": 3.66}, {"from_charge": "−1", "to_charge": "0", "above_valence_edge_in_hse06_ev": 0.97, "below_conduction_edge_in_hse06_ev": 6.48}], "states_in_hse06": [{"charge": "0", "unpaired_electrons": 1, "carriers": "on or beside the defect", "lowest_of_the_charges_tried_at_fermi_levels": "below 2.09 eV", "formation_energy_in_r2scan_ev": 1.75, "bonds_of_the_added_Lu": "O at 2.02, O at 2.05, O at 2.07, O at 2.24, O at 2.49 Å", "atoms_with_most_spin": [{"atom": "O52", "spin": 0.83, "from_the_added_atom_angstrom": 2.2, "bonds": "Si at 1.66, Lu at 2.24 Å"}], "other_minima": [{"uncorrected_energy_over_this_in_hse06_ev": 0.32, "unpaired_electrons": 1}], "unpaired_electrons_tried_in_either_method": [1], "starts": {"HSE06": 3, "r²SCAN": 9}, "largest_force_ev_per_angstrom": 0.014, "relaxed_positions_of_atoms_that_moved_over_0.15_angstrom": {"O1": [5.91, 6.48, 10.32], "O2": [6.54, -0.57, 7.43], "O5": [5.35, 3.42, -0.15], "O7": [1.39, 1.15, 10.57], "O8": [0.51, 4.43, 8.73], "O9": [3.57, 2.28, 9.09], "O10": [4.96, 6.52, 3.69], "O12": [8.24, 1.21, 6.53], "O13": [3.53, 5.62, 9.67], "O14": [11.29, 0.39, 5.62], "O15": [4.79, 9.86, 8.79], "O16": [8.89, 9.49, -0.01], "O18": [10.18, 5.23, 7.18], "O19": [1.56, 4.53, 2.98], "O21": [11.72, 9.74, 3.52], "O23": [7.9, 10.32, 4.8], "O25": [1.22, 8.76, 1.79], "O27": [7.24, 10.16, 9.38], "O30": [5.93, 9.18, 3.57], "O32": [8.32, 7.09, 0.75], "O34": [5.87, 0.95, 9.49], "O35": [3.91, 4.23, 4.79], "O37": [10.51, 8.29, 1.63], "O38": [9.11, 2.1, 2.65], "O40": [10.25, 5.12, 9.83], "O41": [5.77, 4.63, 8.49], "O43": [-0.22, 6.97, 8.76], "O44": [8.4, 6.11, 5.34], "O50": [2.54, 6.51, 6.22], "O51": [4.77, 4.16, 2.39], "O52": [3.07, 4.0, 7.21], "O54": [9.67, 7.75, 6.93], "O55": [2.03, 3.98, 0.44], "O56": [8.28, 0.65, 0.7], "O58": [9.05, 10.41, 7.16], "O63": [6.44, 4.56, 4.41], "O64": [11.98, 5.49, 0.74], "O65": [11.09, 0.6, 8.32], "O66": [10.5, 2.57, 6.82], "O67": [8.13, 3.35, 7.97], "O68": [7.85, 6.02, 7.9], "O69": [1.53, 7.41, 3.97], "O70": [1.22, 1.63, 7.37], "O71": [4.21, 1.11, -0.07], "Si78": [0.44, 11.15, 4.48], "Si81": [4.96, 5.94, 9.08], "Si82": [11.5, 1.32, 6.95], "Si88": [11.68, 9.33, 1.94], "Si89": [11.24, 7.98, 7.33], "Si92": [8.69, 10.87, -0.77], "Si93": [7.39, 4.62, 8.61], "Si94": [6.13, -0.57, 8.99], "Si96": [9.01, 6.3, 6.82], "Si98": [-0.71, 5.41, 8.78], "Si101": [4.6, 1.71, 10.15], "Si104": [8.96, 8.48, 1.22], "Lu108": [2.41, 3.97, 9.34]}}, {"charge": "−1", "unpaired_electrons": 0, "lowest_of_the_charges_tried_at_fermi_levels": "above 2.09 eV", "formation_energy_in_r2scan_ev": 3.13, "correction_included_in_hse06_ev": 0.23, "bonds_of_the_added_Lu": "O at 2.02, O at 2.06, O at 2.07, O at 2.07, O at 2.85 Å", "unpaired_electrons_tried_in_either_method": [0], "starts": {"HSE06": 1, "r²SCAN": 7}, "largest_force_ev_per_angstrom": 0.017, "relaxed_positions_of_atoms_that_moved_over_0.15_angstrom": {"O1": [5.88, 6.45, 10.3], "O2": [6.53, -0.57, 7.44], "O5": [5.45, 3.38, -0.14], "O7": [1.39, 1.13, 10.59], "O8": [0.43, 4.35, 8.79], "O9": [3.55, 2.17, 9.19], "O10": [4.93, 6.52, 3.7], "O12": [8.23, 1.19, 6.48], "O13": [3.5, 5.54, 9.7], "O14": [11.27, 0.38, 5.61], "O15": [4.78, 9.83, 8.77], "O16": [8.87, 9.54, 0.04], "O18": [10.15, 5.2, 7.19], "O19": [1.55, 4.6, 2.98], "O21": [11.68, 9.74, 3.5], "O25": [1.21, 8.8, 1.76], "O26": [3.23, -0.13, 7.88], "O27": [7.23, 10.11, 9.37], "O34": [5.87, 0.9, 9.54], "O35": [3.91, 4.15, 4.71], "O37": [10.51, 8.28, 1.6], "O38": [9.14, 2.08, 2.63], "O40": [10.2, 5.12, 9.85], "O41": [5.73, 4.6, 8.47], "O43": [-0.23, 6.93, 8.75], "O44": [8.42, 6.09, 5.32], "O51": [4.78, 4.2, 2.35], "O52": [2.95, 4.13, 7.07], "O54": [9.64, 7.72, 6.96], "O56": [8.24, 0.69, 0.65], "O58": [9.04, 10.39, 7.14], "O59": [8.22, 9.04, 2.52], "O60": [2.79, 8.65, 7.58], "O63": [6.44, 4.58, 4.39], "O64": [11.98, 5.51, 0.71], "O65": [11.09, 0.58, 8.3], "O66": [10.47, 2.54, 6.82], "O67": [8.09, 3.31, 7.95], "O68": [7.8, 5.98, 7.86], "O71": [4.24, 1.07, 0.03], "O72": [6.72, 2.49, 1.93], "Si81": [4.9, 5.9, 9.07], "Si88": [11.66, 9.34, 1.92], "Si89": [11.21, 7.94, 7.33], "Si93": [7.34, 4.59, 8.58], "Si94": [6.12, -0.6, 9.0], "Si96": [8.98, 6.27, 6.82], "Si98": [-0.74, 5.37, 8.8], "Si101": [4.6, 1.66, 10.22], "Si104": [8.95, 8.47, 1.21], "Lu108": [2.44, 3.91, 9.01]}}], "notes_on_the_results": {"warnings": ["HSE06 often shares a hole between two O in silica, as at five of our six sites of Al there, where spin resonance finds it on one."]}}